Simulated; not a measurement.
{"formula": "C2H7N4O5PZn", "space_group": "P2_1/c", "property": "spin–orbit splittings at the band edges", "method": {"name": "r²SCAN with spin–orbit coupling", "program": "dft", "known_error": "In our tests on 11 semiconductors with no atom heavier than tellurium, r²SCAN's split-off energies were typically 5% under the measured ones (in Carrier and Wei, arXiv:cond-mat/0403409), while its gaps are usually too narrow, and its spin splittings have had only one test against measurement (Sakano et al., arXiv:1205.3005)."}, "notes": ["The bands, and so the gap, were made self-consistent with spin–orbit coupling, with no atom moved.", "The crystal has an inversion, which with time reversal keeps every level twofold, so no band's spins are split.", "Coordinates of k are in the reciprocal axes of the conventional cell.", "The remaining notes are on the crystal's structure and ground state.", "The gap in r²SCAN+rVV10 is typically 20 to 30% too narrow, by our tests."], "structure": {"cell": {"a": 13.213, "b": 5.053, "c": 10.508, "beta": 97.06}, "sites": [["Zn", "4e", -0.0008, 0.1853, 0.1429], ["C", "4e", 0.3018, 0.194, 0.868], ["C", "4e", 0.3983, 0.69, 0.4629], ["P", "4e", 0.1268, 0.7008, 0.1189], ["O", "4e", 0.0411, 0.68, 0.6946], ["O", "4e", 0.1079, 0.0968, 0.5993], ["O", "4e", 0.1154, 0.6564, 0.4876], ["O", "4e", 0.2308, 0.7379, 0.6901], ["O", "4e", 0.4649, 0.688, 0.3893], ["N", "4e", 0.2173, 0.1673, 0.369], ["N", "4e", 0.3182, 0.5084, 0.4528], ["N", "4e", 0.3689, 0.2555, 0.7891], ["N", "4e", 0.395, 0.6396, 0.0593], ["H", "4e", 0.1725, 0.1929, 0.4402], ["H", "4e", 0.2088, 0.0042, 0.3105], ["H", "4e", 0.2557, 0.5565, 0.4966], ["H", "4e", 0.337, 0.651, 0.1158], ["H", "4e", 0.3567, 0.0817, 0.2336], ["H", "4e", 0.4332, 0.1465, 0.7914], ["H", "4e", 0.4462, 0.0116, 0.5719]], "relaxed_in": "r²SCAN+rVV10", "starting_structure": "a calculated one from the Materials Project"}, "values": {"r²SCAN_gap_without_the_coupling_eV": 4.96, "r²SCAN_gap_with_the_coupling_eV": 4.96, "valence_top_at": "near k = (0, 0.42, 0)", "conduction_bottom_at": "Γ", "valence_spin_splitting_meV": 0, "valence_spin_splitting_coefficient_α_eV_Å": 0, "conduction_spin_splitting_meV": 0, "conduction_spin_splitting_coefficient_α_eV_Å": 0}, "ground_state": {"method": "r²SCAN+rVV10", "program": "dft", "energy_above_hull_meV_per_atom": 14, "magnetic_order": "none"}, "notes_on_the_results": {"notes": ["Without the coupling, neither edge is a threefold level that lies clear of the other bands, so no split-off energy is given."]}, "run_times": {"this_property": ["r²SCAN single point, 2 runs (80 atoms): 15 s (16 k-points) and 21 s (60 k-points) on 16 vCPUs (AMD EPYC).", "r²SCAN single point with band energies, 2 runs (80 atoms, 16 k-points): 22 s (bands at 30 k-points) and 25 s (bands at 43 k-points) on 16 vCPUs (AMD EPYC).", "r²SCAN+SOC single point with band energies (80 atoms, 16 k-points, with a search for the band edges over many further k-points): 42 s on 16 vCPUs (AMD EPYC).", "Together these used 33 vCPU-minutes."]}}